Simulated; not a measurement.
{"series": "Reduction of Pd(IV) with only water's ligands, at a net charge of q, to Pd(II), with no proton", "what_changes": "the net charge q, by protons", "about": "These values are gathered from the members' own records, and the series may have further members that aren't given here. A pair of members is compared in the methods that have both. The methods disagree on it if two put it in opposite orders, each by more than any stated margin, and it's otherwise too close to tell if one is within that margin. Signs are counted likewise. A percentage is null where the mean size is within the margin. Agreement between methods doesn't show that they're right.", "quantities": [{"quantity": "standard potential against the hydrogen electrode, in V, with 12 outer waters", "methods_and_checks": ["Single points in def2-TZVPD and SMD water, with any CCSD(T) in a local approximation (DLPNO) and near its basis limit, on B3LYP-D4's structures and vibrations of the lowest forms that a learned potential proposed, at 25 °C. Any CCSD(T) has ωB97M-V's outer waters. All methods share their arrangements, which scatter by about 6 kJ/mol a solute, so small differences between members may be chance. Against 76 potentials that were measured, or follow from measured constants, ωB97M-V's values with 12 outer waters were 0.20 V off on average (34% of their mean size), with a mean error of +0.12. The other methods' average misses were: PBE0-D3(BJ) 0.19, r²SCAN-D4 0.31, CCSD(T) 0.08 (on 12). Between like-charged cases that differ only in the ion or the ligand, the 104 changes were off by 35% of their measured mean size, and 96% of the 83 of 0.2 V or more had the right sign. Within one oxidation state, the 46 changes were off by 14% of their measured mean size, and 100% of the 35 of 0.2 V or more had the right sign. The check of ωB97M-V, whose marks were 0.3 V, 50% and 85%, was passed."], "members": [{"member": "q = +2", "note": "[Pd(OH)₂(H₂O)₄]²⁺ + 2 e⁻ ⇌ [Pd(OH)₂(H₂O)₂] + 2 H₂O. Its record lists a doubt.", "ωB97M-V": 1.5, "PBE0-D3(BJ)": 1.48, "r²SCAN-D4": 1.06, "CCSD(T)": 1.4}, {"member": "q = +1", "note": "[Pd(OH)₃(H₂O)₃]⁺ + 2 e⁻ ⇌ [Pd(OH)₃(H₂O)]⁻ + 2 H₂O.", "ωB97M-V": 1.24, "PBE0-D3(BJ)": 1.24, "r²SCAN-D4": 0.84, "CCSD(T)": 1.11}, {"member": "q = 0", "note": "[Pd(OH)₄(H₂O)₂] + 2 e⁻ ⇌ [Pd(OH)₄]²⁻ + 2 H₂O.", "ωB97M-V": 1.01, "PBE0-D3(BJ)": 1.01, "r²SCAN-D4": 0.61, "CCSD(T)": 0.88}], "agreement": {"margin": 0.05, "all methods": {"on_each_member's_sign": {"agree": 3, "disagree": 0}, "on_each_pair's_order": {"agree": 3, "disagree": 0}}, "PBE0-D3(BJ) against ωB97M-V": {"on_each_member's_sign": {"agree": 3, "disagree": 0}, "on_each_pair's_order": {"agree": 3, "disagree": 0}, "mean_difference": -0.00667, "mean_absolute_difference_as_percent_of_the_mean_size": 0.5, "mean_absolute_difference_in_changes_between_members_as_percent_of_their_mean_size": 4.1}, "r²SCAN-D4 against ωB97M-V": {"on_each_member's_sign": {"agree": 3, "disagree": 0}, "on_each_pair's_order": {"agree": 3, "disagree": 0}, "mean_difference": -0.413, "mean_absolute_difference_as_percent_of_the_mean_size": 33.1, "mean_absolute_difference_in_changes_between_members_as_percent_of_their_mean_size": 8.2}, "CCSD(T) against ωB97M-V": {"on_each_member's_sign": {"agree": 3, "disagree": 0}, "on_each_pair's_order": {"agree": 3, "disagree": 0}, "mean_difference": -0.12, "mean_absolute_difference_as_percent_of_the_mean_size": 9.6, "mean_absolute_difference_in_changes_between_members_as_percent_of_their_mean_size": 6.1}}}, {"quantity": "standard potential against the hydrogen electrode, in V, with no outer waters", "methods_and_checks": ["Single points in def2-TZVPD and SMD water, with any CCSD(T) in a local approximation (DLPNO) and near its basis limit, on B3LYP-D4's structures and vibrations of the lowest forms that a learned potential proposed, at 25 °C. Each species' form was chosen by ωB97M-V, allowing for outer waters, and so needn't be its lowest without them, or in another method. Against 76 potentials that were measured, or follow from measured constants, ωB97M-V's values with no outer waters were 0.47 V off on average (83% of their mean size), with a mean error of +0.43. The other methods' average misses were: PBE0-D3(BJ) 0.36, r²SCAN-D4 0.27, LC-ωPBE-D3(BJ) 0.44, CCSD(T) 0.29 (on 12). Between like-charged cases that differ only in the ion or the ligand, the 104 changes were off by 29% of their measured mean size, and 99% of the 83 of 0.2 V or more had the right sign. Within one oxidation state, the 46 changes were off by 18% of their measured mean size, and 100% of the 35 of 0.2 V or more had the right sign. The check of ωB97M-V, whose marks were 0.3 V, 50% and 85%, was missed."], "members": [{"member": "q = +2", "note": "[Pd(OH)₂(H₂O)₄]²⁺ + 2 e⁻ ⇌ [Pd(OH)₂(H₂O)₂] + 2 H₂O. Its record lists a doubt.", "ωB97M-V": 1.92, "PBE0-D3(BJ)": 1.68, "r²SCAN-D4": 1.33, "LC-ωPBE-D3(BJ)": 1.82, "CCSD(T)": 1.73}, {"member": "q = +1", "note": "[Pd(OH)₃(H₂O)₃]⁺ + 2 e⁻ ⇌ [Pd(OH)₃(H₂O)]⁻ + 2 H₂O.", "ωB97M-V": 1.36, "PBE0-D3(BJ)": 1.11, "r²SCAN-D4": 0.78, "LC-ωPBE-D3(BJ)": 1.26, "CCSD(T)": 1.14}, {"member": "q = 0", "note": "[Pd(OH)₄(H₂O)₂] + 2 e⁻ ⇌ [Pd(OH)₄]²⁻ + 2 H₂O.", "ωB97M-V": 1.02, "PBE0-D3(BJ)": 0.76, "r²SCAN-D4": 0.42, "LC-ωPBE-D3(BJ)": 0.92, "CCSD(T)": 0.79}], "agreement": {"margin": 0.05, "all methods": {"on_each_member's_sign": {"agree": 3, "disagree": 0}, "on_each_pair's_order": {"agree": 3, "disagree": 0}}, "PBE0-D3(BJ) against ωB97M-V": {"on_each_member's_sign": {"agree": 3, "disagree": 0}, "on_each_pair's_order": {"agree": 3, "disagree": 0}, "mean_difference": -0.25, "mean_absolute_difference_as_percent_of_the_mean_size": 17.4, "mean_absolute_difference_in_changes_between_members_as_percent_of_their_mean_size": 2.2}, "r²SCAN-D4 against ωB97M-V": {"on_each_member's_sign": {"agree": 3, "disagree": 0}, "on_each_pair's_order": {"agree": 3, "disagree": 0}, "mean_difference": -0.59, "mean_absolute_difference_as_percent_of_the_mean_size": 41.2, "mean_absolute_difference_in_changes_between_members_as_percent_of_their_mean_size": 2.2}, "LC-ωPBE-D3(BJ) against ωB97M-V": {"on_each_member's_sign": {"agree": 3, "disagree": 0}, "on_each_pair's_order": {"agree": 3, "disagree": 0}, "mean_difference": -0.1, "mean_absolute_difference_as_percent_of_the_mean_size": 7.0, "mean_absolute_difference_in_changes_between_members_as_percent_of_their_mean_size": 0.0}, "CCSD(T) against ωB97M-V": {"on_each_member's_sign": {"agree": 3, "disagree": 0}, "on_each_pair's_order": {"agree": 3, "disagree": 0}, "mean_difference": -0.213, "mean_absolute_difference_as_percent_of_the_mean_size": 14.9, "mean_absolute_difference_in_changes_between_members_as_percent_of_their_mean_size": 4.4}}}]}